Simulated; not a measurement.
{"series": "Ions by the loss of Cl from MoCpCl(CO)ₙ, in the gas", "what_changes": "the number of CO ligands, n", "about": "These values are gathered from the members' own records, and the series may have further members that aren't given here. A pair of members is compared in the methods that have both. The methods disagree on it if two put it in opposite orders, each by more than any stated margin, and it's otherwise too close to tell if one is within that margin. Signs are counted likewise. A percentage is null where the mean size is within the margin. Agreement between methods doesn't show that they're right.", "quantities": [{"quantity": "the threshold at 0 K of dissociative attachment, with the electron on what is lost, in eV", "methods_and_checks": ["A threshold is the least energy that an electron has to bring for the parts at rest, with no barrier or resonance calculated, and a negative one means that the step gives out energy. Single points in PySCF, in a triple-zeta basis with diffuse functions (quadruple zeta for CCSD(T)), on ωB97X-D3(BJ) structures, with a shared spin–orbit shift and, unless the value is vertical, zero-point energy. A member may never have been made. Each ion has the lowest form that any start reached. Other isomers weren't searched for, and may lie lower. Thresholds of attachment aren't checked against measurements."], "members": [{"member": "e⁻ + MoCpCl → MoCp + Cl⁻", "ωB97M-V": 1.72, "PBE0-D3(BJ)": 1.76, "r²SCAN-D4": 1.7, "B2GP-PLYP-D3(BJ)": 1.98, "CCSD(T)": 1.88}, {"member": "e⁻ + MoCpCl(CO) → MoCp(CO) + Cl⁻", "note": "The sextet of MoCp(CO) lies too close to its doublet to be sure of its spin. In the reference determinant of B2GP-PLYP-D3(BJ), MoCp(CO) is a mixture of spins (⟨S²⟩ is 0.91, against 0.75 for a pure doublet), which makes B2GP-PLYP-D3(BJ) less sure.", "ωB97M-V": 0.94, "PBE0-D3(BJ)": 0.97, "r²SCAN-D4": 1.07, "B2GP-PLYP-D3(BJ)": 0.92, "CCSD(T)": 0.94}, {"member": "e⁻ + MoCpCl(CO)2 → MoCp(CO)2 + Cl⁻", "note": "The triplet of MoCpCl(CO)2 lies too close to its singlet to be sure of its spin.", "ωB97M-V": 0.37, "PBE0-D3(BJ)": 0.38, "r²SCAN-D4": 0.42, "B2GP-PLYP-D3(BJ)": 0.49}, {"member": "e⁻ + MoCpCl(CO)3 → MoCp(CO)3 + Cl⁻", "ωB97M-V": -0.4, "PBE0-D3(BJ)": -0.44, "r²SCAN-D4": -0.48, "B2GP-PLYP-D3(BJ)": -0.38}], "agreement": {"margin": 0.05, "all methods": {"on_each_member's_sign": {"agree": 4, "disagree": 0}, "on_each_pair's_order": {"agree": 6, "disagree": 0}}, "PBE0-D3(BJ) against ωB97M-V": {"on_each_member's_sign": {"agree": 4, "disagree": 0}, "on_each_pair's_order": {"agree": 6, "disagree": 0}, "mean_difference": 0.01, "mean_absolute_difference_as_percent_of_the_mean_size": 3.5, "mean_absolute_difference_in_changes_between_members_as_percent_of_their_mean_size": 3.8}, "r²SCAN-D4 against ωB97M-V": {"on_each_member's_sign": {"agree": 4, "disagree": 0}, "on_each_pair's_order": {"agree": 6, "disagree": 0}, "mean_difference": 0.02, "mean_absolute_difference_as_percent_of_the_mean_size": 8.2, "mean_absolute_difference_in_changes_between_members_as_percent_of_their_mean_size": 10.1}, "B2GP-PLYP-D3(BJ) against ωB97M-V": {"on_each_member's_sign": {"agree": 4, "disagree": 0}, "on_each_pair's_order": {"agree": 6, "disagree": 0}, "mean_difference": 0.095, "mean_absolute_difference_as_percent_of_the_mean_size": 12.2, "mean_absolute_difference_in_changes_between_members_as_percent_of_their_mean_size": 13.6}, "CCSD(T) against ωB97M-V": {"on_each_member's_sign": {"agree": 2, "disagree": 0}, "on_each_pair's_order": {"agree": 1, "disagree": 0}, "mean_difference": 0.08, "mean_absolute_difference_as_percent_of_the_mean_size": 6.0, "mean_absolute_difference_in_changes_between_members_as_percent_of_their_mean_size": 20.5}}}, {"quantity": "the threshold at 0 K of dissociative ionisation, in eV", "methods_and_checks": ["A threshold is the least energy that an electron has to bring for the parts at rest, with no barrier or resonance calculated, and a negative one means that the step gives out energy. Single points in PySCF, in a triple-zeta basis with diffuse functions (quadruple zeta for CCSD(T)), on ωB97X-D3(BJ) structures, with a shared spin–orbit shift and, unless the value is vertical, zero-point energy. A member may never have been made. Each ion has the lowest form that any start reached. Other isomers weren't searched for, and may lie lower. The check that follows covers only the members that are marked as within it. On 16 measured thresholds of dissociative ionisation (of halomethanes, three hydrides and three carbonyls), ωB97M-V is off by a mean of 0.25 eV (2.1%), which passes the limit of 3% that was set beforehand, as do its trends."], "members": [{"member": "e⁻ + MoCpCl → MoCp⁺ + Cl + 2 e⁻", "ωB97M-V": 11.06, "PBE0-D3(BJ)": 11.07, "r²SCAN-D4": 11.2, "B2GP-PLYP-D3(BJ)": 11.12, "CCSD(T)": 11.17}, {"member": "e⁻ + MoCpCl(CO) → MoCp(CO)⁺ + Cl + 2 e⁻", "ωB97M-V": 10.89, "PBE0-D3(BJ)": 10.9, "r²SCAN-D4": 11.09, "B2GP-PLYP-D3(BJ)": 10.91, "CCSD(T)": 10.96}, {"member": "e⁻ + MoCpCl(CO)2 → MoCp(CO)2⁺ + Cl + 2 e⁻", "note": "The triplet of MoCpCl(CO)2 lies too close to its singlet to be sure of its spin. The singlet of MoCp(CO)2⁺ lies too close to its triplet to be sure of its spin.", "ωB97M-V": 10.74, "PBE0-D3(BJ)": 10.82, "r²SCAN-D4": 11.01, "B2GP-PLYP-D3(BJ)": 11.03}, {"member": "e⁻ + MoCpCl(CO)3 → MoCp(CO)3⁺ + Cl + 2 e⁻", "ωB97M-V": 10.32, "PBE0-D3(BJ)": 10.44, "r²SCAN-D4": 10.56, "B2GP-PLYP-D3(BJ)": 10.47}], "agreement": {"margin": 0.05, "all methods": {"on_each_member's_sign": {"agree": 4, "disagree": 0}, "on_each_pair's_order": {"agree": 5, "disagree": 1}}, "PBE0-D3(BJ) against ωB97M-V": {"on_each_member's_sign": {"agree": 4, "disagree": 0}, "on_each_pair's_order": {"agree": 6, "disagree": 0}, "mean_difference": 0.055, "mean_absolute_difference_as_percent_of_the_mean_size": 0.5, "mean_absolute_difference_in_changes_between_members_as_percent_of_their_mean_size": 16.9}, "r²SCAN-D4 against ωB97M-V": {"on_each_member's_sign": {"agree": 4, "disagree": 0}, "on_each_pair's_order": {"agree": 6, "disagree": 0}, "mean_difference": 0.212, "mean_absolute_difference_as_percent_of_the_mean_size": 2.0, "mean_absolute_difference_in_changes_between_members_as_percent_of_their_mean_size": 18.1}, "B2GP-PLYP-D3(BJ) against ωB97M-V": {"on_each_member's_sign": {"agree": 4, "disagree": 0}, "on_each_pair's_order": {"agree": 5, "disagree": 1}, "mean_difference": 0.13, "mean_absolute_difference_as_percent_of_the_mean_size": 1.2, "mean_absolute_difference_in_changes_between_members_as_percent_of_their_mean_size": 38.0}, "CCSD(T) against ωB97M-V": {"on_each_member's_sign": {"agree": 2, "disagree": 0}, "on_each_pair's_order": {"agree": 1, "disagree": 0}, "mean_difference": 0.09, "mean_absolute_difference_as_percent_of_the_mean_size": 0.8, "mean_absolute_difference_in_changes_between_members_as_percent_of_their_mean_size": 23.5}}}, {"quantity": "the threshold at 0 K of dissociative attachment, with the electron on what remains, in eV", "methods_and_checks": ["A threshold is the least energy that an electron has to bring for the parts at rest, with no barrier or resonance calculated, and a negative one means that the step gives out energy. Single points in PySCF, in a triple-zeta basis with diffuse functions (quadruple zeta for CCSD(T)), on ωB97X-D3(BJ) structures, with a shared spin–orbit shift and, unless the value is vertical, zero-point energy. A member may never have been made. Each ion has the lowest form that any start reached. Other isomers weren't searched for, and may lie lower. Thresholds of attachment aren't checked against measurements."], "members": [{"member": "e⁻ + MoCpCl → MoCp⁻ + Cl", "ωB97M-V": 4.36, "PBE0-D3(BJ)": 4.31, "r²SCAN-D4": 4.21, "B2GP-PLYP-D3(BJ)": 4.54, "CCSD(T)": 4.28}, {"member": "e⁻ + MoCpCl(CO) → MoCp(CO)⁻ + Cl", "note": "The methods disagree on the spin of MoCp(CO)⁻: the singlet is lower in B2GP-PLYP-D3(BJ), by up to 0.10 eV. The relaxed MoCp(CO)⁻ is taken as the quintet in every method. The triplet of MoCp(CO)⁻ lies too close to its quintet to be sure of its spin.", "ωB97M-V": 3.76, "PBE0-D3(BJ)": 3.72, "r²SCAN-D4": 3.73, "B2GP-PLYP-D3(BJ)": 3.78, "CCSD(T)": 3.67}, {"member": "e⁻ + MoCpCl(CO)2 → MoCp(CO)2⁻ + Cl", "note": "The triplet of MoCpCl(CO)2 lies too close to its singlet to be sure of its spin. ", "ωB97M-V": 2.51, "PBE0-D3(BJ)": 2.32, "r²SCAN-D4": 2.35, "B2GP-PLYP-D3(BJ)": 2.14}, {"member": "e⁻ + MoCpCl(CO)3 → MoCp(CO)3⁻ + Cl", "ωB97M-V": 0.86, "PBE0-D3(BJ)": 0.58, "r²SCAN-D4": 0.49, "B2GP-PLYP-D3(BJ)": 0.42}], "agreement": {"margin": 0.05, "all methods": {"on_each_member's_sign": {"agree": 4, "disagree": 0}, "on_each_pair's_order": {"agree": 6, "disagree": 0}}, "PBE0-D3(BJ) against ωB97M-V": {"on_each_member's_sign": {"agree": 4, "disagree": 0}, "on_each_pair's_order": {"agree": 6, "disagree": 0}, "mean_difference": -0.14, "mean_absolute_difference_as_percent_of_the_mean_size": 4.9, "mean_absolute_difference_in_changes_between_members_as_percent_of_their_mean_size": 7.3}, "r²SCAN-D4 against ωB97M-V": {"on_each_member's_sign": {"agree": 4, "disagree": 0}, "on_each_pair's_order": {"agree": 6, "disagree": 0}, "mean_difference": -0.177, "mean_absolute_difference_as_percent_of_the_mean_size": 6.2, "mean_absolute_difference_in_changes_between_members_as_percent_of_their_mean_size": 8.8}, "B2GP-PLYP-D3(BJ) against ωB97M-V": {"on_each_member's_sign": {"agree": 4, "disagree": 0}, "on_each_pair's_order": {"agree": 6, "disagree": 0}, "mean_difference": -0.152, "mean_absolute_difference_as_percent_of_the_mean_size": 8.8, "mean_absolute_difference_in_changes_between_members_as_percent_of_their_mean_size": 19.1}, "CCSD(T) against ωB97M-V": {"on_each_member's_sign": {"agree": 2, "disagree": 0}, "on_each_pair's_order": {"agree": 1, "disagree": 0}, "mean_difference": -0.085, "mean_absolute_difference_as_percent_of_the_mean_size": 2.1, "mean_absolute_difference_in_changes_between_members_as_percent_of_their_mean_size": 1.7}}}]}